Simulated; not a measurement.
{"formula": "Ba5LaPt4", "space_group": "C2/m", "property": "relaxed structure and formation energy", "method": {"name": "r²SCAN", "program": "our DFT code", "known_error": "On alloys and other crystals with few anions or none in our tests, it missed measured formation enthalpies by 0.05 eV per atom and volumes by 1.5% on average. Its competing phases and elements may have used any of our builds. Put on one zero, their energies agreed within 0.13 meV per atom in nine of ten, but about one magnetic run in fifty ended in another state."}, "notes": ["A learned potential took the relaxation's first steps, and DFT finished it. No distortion of lower symmetry was looked for, except any that an order of spins or orbitals brings, so the crystal may be unstable against one.", "The values with spin–orbit coupling rest on a further run, with no atom moved. All the others leave it out. In our tests on six compounds, our DFT code and VASP differed by 0.01 eV per atom on average in the coupling's effect on the formation energy.", "The hull is built from a list of measured and predicted phases of these elements, in the same method. Most of those were relaxed by a learned potential and then loosely by DFT, which in a few left the potential's cell as it was.", "In our tests the cohesive energies of 22 transition metals missed by 0.4 eV per atom on average, and a compound carries its elements' errors in proportion.", "The states at the Fermi level are averaged over about 0.1 eV.", "A label such as Ba1 counts that element's sites, in the structure's order.", "The formation energy is relative to bcc Ba, double hcp La and fcc Pt.", "Our list of phases has no other structure of this formula, so none was compared."], "values": {"formation_energy_eV_per_atom": -0.83, "energy_above_hull_meV_per_atom": 37, "cohesive_energy_eV_per_atom": 4.51, "band_gap_eV": 0.0, "states_at_fermi_level_per_eV_per_atom": 0.51, "unenhanced_sommerfeld_coefficient_mJ_per_K2_per_mol_of_atoms": 1.2, "density_g_per_cm3": 7.03, "volume_Å3_per_atom": 37.92, "magnetic_order": "none", "formation_energy_with_spin_orbit_eV_per_atom": -0.769, "band_gap_with_spin_orbit_eV": 0.0, "states_at_fermi_level_with_spin_orbit_per_eV_per_atom": 0.52, "dimensions_of_bonding": 3, "is_polar": false, "nearest_neighbours_Å": {"La–Pt": 3.04, "Ba–Pt": 3.06}, "neighbours": {"Ba1": "4 Pt at 3.27 Å [square]", "Ba2": "4 Pt (2 at 3.10, 1 at 3.13 and 1 at 3.28 Å)", "Ba3": "3 Pt at 3.06 Å", "La": "6 Pt (2 at 3.04 and 4 at 3.06 Å) [octahedron, angles 85 to 95°]", "Pt1": "1 La at 3.04 Å and 5 Ba (2 at 3.06, 2 at 3.10 and 1 at 3.28 Å)", "Pt2": "4 Ba (1 at 3.06, 1 at 3.13 and 2 at 3.27 Å) and 2 La at 3.06 Å"}, "lowest_mixture_of_other_formulas": [{"formula": "Ba2Pt", "space_group": "R-3m", "share_of_atoms": 0.6, "formation_energy_eV_per_atom": -0.723, "structure_is_from": "Alexandria"}, {"formula": "BaPt", "space_group": "P6_3/mmc", "share_of_atoms": 0.2, "formation_energy_eV_per_atom": -0.893, "structure_is_from": "the Materials Project"}, {"formula": "LaPt", "space_group": "Cmcm", "share_of_atoms": 0.2, "formation_energy_eV_per_atom": -1.273, "structure_is_from": "the Materials Project"}], "energy_above_that_mixture_meV_per_atom": 37}, "structure": {"cell": {"a": 19.511, "b": 4.506, "c": 8.874, "beta": 103.56}, "sites": [["Ba", "2a", 0, 0, 0], ["Ba", "4i", 0.3329, 0, 0.6509], ["Ba", "4i", 0.3412, 0, 0.1836], ["La", "2c", 0, 0, 0.5], ["Pt", "4i", 0.1604, 0, 0.5846], ["Pt", "4i", 0.4977, 0, 0.732]], "relaxed_in": "r²SCAN", "before_relaxation": {"source": "a calculated one from the Alexandria database", "space_group": "C2/m", "cell": {"a": 19.663, "b": 4.544, "c": 8.894, "beta": 103.93}, "sites": [["Ba", "2a", 0, 0, 0], ["Ba", "4i", 0.3323, 0, 0.6526], ["Ba", "4i", 0.34, 0, 0.1785], ["La", "2c", 0, 0, 0.5], ["Pt", "4i", 0.1596, 0, 0.5855], ["Pt", "4i", 0.4979, 0, 0.7294]]}}, "notes_on_the_results": {"notes": ["No lower state came from starting with parallel spins."]}, "run_times": {"relaxation_and_ground_state": ["The learned potential PET-MAD, first guess at the structure, which DFT may not use (10 atoms): 12 s on 4 vCPUs (AMD EPYC).", "Our DFT code, r²SCAN single point, 2 runs (10 atoms): 18 s (96 k-points, light settings) and 36 s (24 k-points, spin-polarised) on 4 vCPUs (AMD EPYC).", "Our DFT code, r²SCAN single point, 2 runs (10 atoms, 96 k-points, spin-polarised, light settings): 11 to 18 s each on 16 vCPUs (AMD EPYC).", "Our DFT code, r²SCAN relaxation, 2 runs (10 atoms): 21 s (120 k-points, 6 steps) and 23 s (270 k-points, 3 steps) on 16 vCPUs (AMD EPYC).", "Our DFT code, r²SCAN single point with band energies (10 atoms, 135 k-points, bands at 196 k-points): 20 s on 16 vCPUs (AMD EPYC).", "Our DFT code, r²SCAN single point with density of states (10 atoms, 80 k-points, 640-point k-mesh for the density of states): 21 s on 16 vCPUs (AMD EPYC).", "Our DFT code, r²SCAN+SOC single point with density of states (10 atoms, 80 k-points, 640-point k-mesh for the density of states): 60 s on 16 vCPUs (AMD EPYC).", "Together these used 51 vCPU-minutes."]}}